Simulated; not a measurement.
{"formula": "KVO2Cl", "space_group": "P2_1/m", "property": "band gap", "method": {"name": "HSE06, without phonons or spin–orbit coupling", "program": "dft", "known_error": "In our tests on seven magnetic oxides of Ti or V, HSE06's gap was 0.9 to 2.2 eV wider than the measured one."}, "notes": ["The least direct gap is taken within one spin.", "HSE06's band edges were sought on its k-mesh, at points where the ground state's bands lie at or near their edges, and where its own levels pointed to a narrower gap. So a place that symmetry doesn't fix is usually taken from those bands, and is only rough.", "Excitations within a partly filled d shell can absorb light far below this gap.", "Coordinates of k are in the reciprocal axes of the conventional cell.", "The remaining notes are on the crystal's structure and ground state.", "r²SCAN+U can choose the wrong magnetic order, or give one to a crystal that really has none.", "A U can give moments to a compound with one d electron that really has none, as it does the metal SrVO₃, and VO₂, whose ions really pair."], "caution": "The crystal's structure or ground state is in some doubt; see the notes after the results.", "values": {"band_gap_eV": 3.52, "gap_type": "indirect", "valence_top_at": "zone-boundary point k = (0.5, 0.5, 0)", "conduction_bottom_at": "near k = (0.5, 0.3, −0.5)", "least_direct_gap_eV": 3.65, "least_direct_gap_at": "near k = (0.48, 0.42, −0.47)", "sizes_of_the_largest_moments_within_atomic_spheres_μB": {"V": 0.71}}, "structure": {"cell": {"a": 7.282, "b": 3.764, "c": 7.868, "beta": 102.24}, "sites": [["K", "2e", 0.245, 0.25, 0.3819], ["V", "2e", 0.4189, 0.25, 0.856], ["O", "2e", 0.5227, 0.25, 0.6909], ["O", "2e", 0.5909, 0.25, 0.0742], ["Cl", "2e", 0.094, 0.25, 0.733]], "relaxed_in": "r²SCAN+U (U = 1 eV on V)", "starting_structure": "a calculated one from the Alexandria database"}, "ground_state": {"method": "r²SCAN+U", "program": "dft", "energy_above_hull_meV_per_atom": 100, "band_gap_eV": 1.95, "magnetic_order": "ferromagnetic", "kind_of_order_is_decided_in_this_method": false}, "notes_on_the_results": {"notes": ["Both edges belong to the majority spin.", "The remaining notes are on the crystal's structure and ground state.", "The magnetic order is undecided, since the lowest states are too close to rank with confidence.", "The gap depends on the order: in r²SCAN+U and on the same k-points, another state, with opposed spins and no net moment, has a gap that is 0.06 eV wider."]}, "run_times": {"this_property": ["HSE06 single point with band energies (10 atoms, 48 k-points, bands at 7 k-points, spin-polarised): 30 s on 16 vCPUs (AMD EPYC)."]}}